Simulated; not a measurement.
{"formula": "Pd2CuAg5", "space_group": "Pbam", "property": "Bader charges", "method": {"name": "r²SCAN, with Bader's analysis of the density", "program": "our DFT code", "known_error": "In our tests on over 100 crystals, our DFT code's and VASP's mean charges of an element differed by 0.01 e in the median, and by about 0.3 e at most, in perchlorates, where our DFT code's match a calculation with all the electrons."}, "notes": ["A Bader charge is not an oxidation state: in a salt it's usually smaller, and in an alloy it also counts how the atoms share the space.", "Our own script averages the atoms' charges, and gives any maximum of the density on a bond between two like atoms of a non-metal or metalloid to those atoms.", "Electrons between the atoms, as in an electride, count as an atom's unless the density has a maximum there."], "structure": {"cell": {"a": 5.684, "b": 11.34, "c": 3.955}, "sites": [["Pd", "4g", 0.2362, 0.1198, 0], ["Cu", "2b", 0, 0, 0.5], ["Ag", "2d", 0, 0.5, 0.5], ["Ag", "4g", 0.2468, 0.3761, 0], ["Ag", "4h", 0.008, 0.7529, 0.5]], "relaxed_in": "r²SCAN", "starting_structure": "a calculated one from the Alexandria database"}, "values": {"mean_charges_e": {"Pd": -0.25, "Cu": 0.2, "Ag": 0.06}, "mean_basin_volumes_Å3": {"Pd": 17.1, "Cu": 12.7, "Ag": 16.1}}, "ground_state": {"method": "r²SCAN", "program": "our DFT code", "energy_above_hull_meV_per_atom": 40, "magnetic_order": "none"}, "run_times": {"this_property": ["Our DFT code, r²SCAN single point with Bader charges (16 atoms, 324 k-points): 33 s on 16 vCPUs (Intel Xeon)."]}}